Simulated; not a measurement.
{"material": "TiSb on Si(111)", "family": "metallic compounds on silicon and germanium", "design": {"semiconductor": "Si", "face": "(111)", "contact": "TiSb"}, "name": "TiSb on Si(111)", "semiconductor": "Si", "semiconductor_face": "(111)", "contact": "TiSb", "contact_structure": "relaxed from COD 1531830", "contact_space_group": "P6_3/mmc", "spin": "none, so any magnetic order is left out", "terminating_element": null, "segregated_element": null, "method": "Periodic cells of alternating semiconductor and contact, each with two interfaces and its own orientation of the contact, which takes the strain. The learned potential PET-MAD chose each cell's endings and arrangement. Our DFT code then relaxed all but the semiconductor's middle in r²SCAN (PAW, 480 eV). A barrier joins r²SCAN's Fermi level to the bulk's HSE06 band edges through the electrostatic potential in that middle, with spin–orbit coupling in the valence edge. It and the interface energy are means of the cell's two interfaces. The interface energy is against the bulk semiconductor and the strained contact, whose strain energy is the learned potential's, at the chemical potentials given, which are in the middle of any range that is left free, and against the pure element for any added atoms. That with no reservoir has each cell at the potentials that favour it least, of those that the two crystals allow. A relaxation has settled once its forces are under 0.12 eV/Å and the next step promises under 0.03 eV, or once they are under 0.35 eV/Å and two steps have gained under 0.03 eV.", "check_against_measurements": {"summary": "This method failed its comparison with measurements on such contacts. Against published barriers of 12 compound contacts on Si and Ge, half of them sputtered nitrides and most with one reading, it was 0.30 eV off (root mean square). The difference between two contacts was 0.36 eV off, which is worse than the 0.26 eV of predicting none, and had the right sign in only 7 of 18 pairs that differ by 0.2 eV or more. Three of the nitrides, including the worst miss, had an amorphous layer at the interface, which the calculation lacks, but it fails without them too. SiGe and interface energies are unchecked. So these values are this method's, and aren't known to be a real contact's.", "properties": {}}, "notes": ["every interface is clean and at 0 K; the search lets the outer 3 to 4 Å of each crystal mix, which for a reactive metal can take up most or all of the contact, as that may be only 11 Å thick", "the search is short and can miss the lowest arrangement, and the barriers have no image lowering or band bending", "the k-mesh is shifted to leave out the zone's centre, so states at a band's very edge aren't sampled; a negative barrier means that the Fermi level lies in the band, and its size is rough", "VASP supplied the band edges' small steps from the k-mesh to the true extrema, and the spin–orbit shift"], "caution": "Some of these results are doubtful; see the notes after them.", "electron_barrier_eV": 0.13, "hole_barrier_eV": 0.99, "hse06_band_gap_eV": 1.12, "interface_energy_J_per_m2": 0.67, "interface_energy_with_no_reservoir_J_per_m2": 1.25, "values_are": "means over the cells", "cells_without_a_result": 0, "barrier_standard_error_eV": 0.13, "barrier_standard_error_is": "from these cells' scatter", "chemical_potentials_against_the_elements_eV": {"Si": 0.0, "Ti": -0.58, "Sb": -0.58}, "cells": [{"contact_face": "(0001)", "contact_strains_percent": [-5.2, -5.2], "area_angstrom2": 38.4, "formula": "Sb12Si48Ti17", "electron_barrier_eV": -0.0, "hole_barrier_eV": 1.12, "interface_energy_J_per_m2": 0.54, "rough_electron_barriers_at_the_semiconductors_upper_and_lower_faces_from_the_field_in_its_middle_eV": [-0.18, 0.18], "k_mesh": [6, 6, 1], "largest_force_eV_per_angstrom": 0.099, "relaxation_settled": true, "thickest_mixed_layer_angstrom": 1.4, "contact_atoms": 29, "contact_atoms_over_3.6_angstrom_from_the_semiconductors": 21, "structure_from_the_learned_potential": {"lattice_angstrom": [[0.0, 6.662, 0.0], [-5.77, -3.331, 0.0], [-0.011, 0.004, 39.737]], "species": ["Sb", "Sb", "Sb", "Ti", "Ti", "Ti", "Si", "Si", "Si", "Si", "Si", "Si", "Si", "Si", "Si", "Si", "Si", "Si", "Si", "Si", "Si", "Si", "Si", "Si", "Si", "Si", "Si", "Si", "Si", "Si", "Si", "Si", "Si", "Si", "Si", "Si", "Si", "Si", "Si", "Si", "Si", "Si", "Si", "Si", "Si", "Si", "Si", "Si", "Ti", "Ti", "Si", "Si", "Si", "Si", "Si", "Si", "Ti", "Ti", "Ti", "Sb", "Sb", "Sb", "Ti", "Ti", "Ti", "Sb", "Sb", "Sb", "Ti", "Ti", "Ti", "Sb", "Sb", "Sb", "Ti", "Ti", "Ti"], "cartesian_positions_angstrom": [[-3.841, 4.441, -14.808], [-5.764, 1.11, -14.808], [-1.918, 1.11, -14.808], [-1.917, 3.332, -13.102], [-5.763, 3.332, -13.102], [-3.84, 0.0, -13.101], [-3.839, 2.223, -11.535], [-1.916, 5.554, -11.535], [-5.762, -1.109, -11.535], [-1.916, 3.334, -10.571], [-5.762, 3.333, -10.571], [-3.839, 0.002, -10.57], [-5.764, 3.332, -8.236], [-3.841, 0.001, -8.236], [-1.918, 3.332, -8.236], [-1.918, 1.111, -7.465], [-5.765, 1.111, -7.465], [-3.841, 4.442, -7.465], [-1.923, 1.11, -5.104], [-3.846, -2.221, -5.104], [0.0, 4.442, -5.104], [0.0, 2.221, -4.318], [-1.923, -1.11, -4.318], [-3.846, 2.221, -4.318], [0.0, 2.221, -1.963], [-1.923, -1.11, -1.963], [-3.846, 2.221, -1.963], [-3.846, 0.0, -1.178], [0.0, 6.662, -1.178], [-1.923, 3.331, -1.178], [-3.846, 0.0, 1.178], [0.0, 6.662, 1.178], [-1.923, 3.331, 1.178], [-1.923, 1.11, 1.963], [-3.846, -2.221, 1.963], [0.0, 4.442, 1.963], [-1.923, 1.11, 4.318], [-3.846, -2.221, 4.318], [0.0, 4.442, 4.318], [0.0, 2.221, 5.104], [-1.923, -1.11, 5.104], [-3.846, 2.221, 5.104], [-1.932, -1.111, 7.426], [-5.781, -1.11, 7.484], [-3.856, 2.22, 7.484], [-1.934, 3.334, 8.263], [-5.782, -3.334, 8.26], [-3.854, -0.003, 8.262], [-3.845, 2.227, 10.326], [-5.782, -1.106, 10.327], [-1.928, 4.087, 10.486], [-0.649, -0.363, 10.489], [-3.209, -0.364, 10.488], [-5.694, 1.071, 11.737], [-3.932, -2.26, 11.739], [-1.928, 1.206, 11.749], [-1.926, 3.379, 12.978], [-0.035, -0.016, 12.982], [-3.819, -0.016, 12.98], [-5.777, -1.105, 14.759], [-3.849, 2.225, 14.759], [-1.929, -1.105, 14.78], [-3.858, 0.01, 16.439], [-5.767, -3.322, 16.438], [-1.927, 3.33, 16.44], [-3.85, -2.216, 18.148], [-5.777, 1.116, 18.148], [-1.928, 1.111, 18.147], [-3.852, 0.006, 19.844], [-5.774, -3.325, 19.844], [-1.928, 3.336, 19.844], [-1.928, -1.106, 21.543], [-3.851, 2.226, 21.544], [-5.775, -1.105, 21.544], [-3.851, 0.006, 23.246], [-5.774, -3.325, 23.246], [-1.928, 3.337, 23.246]]}, "structure_relaxed_in_r2scan": {"lattice_angstrom": [[0.0, 6.662, 0.0], [-5.77, -3.331, 0.0], [-0.03, 0.016, 39.512]], "species": ["Sb", "Sb", "Sb", "Ti", "Ti", "Ti", "Si", "Si", "Si", "Si", "Si", "Si", "Si", "Si", "Si", "Si", "Si", "Si", "Si", "Si", "Si", "Si", "Si", "Si", "Si", "Si", "Si", "Si", "Si", "Si", "Si", "Si", "Si", "Si", "Si", "Si", "Si", "Si", "Si", "Si", "Si", "Si", "Si", "Si", "Si", "Si", "Si", "Si", "Ti", "Ti", "Si", "Si", "Si", "Si", "Si", "Si", "Ti", "Ti", "Ti", "Sb", "Sb", "Sb", "Ti", "Ti", "Ti", "Sb", "Sb", "Sb", "Ti", "Ti", "Ti", "Sb", "Sb", "Sb", "Ti", "Ti", "Ti"], "cartesian_positions_angstrom": [[-3.826, 4.437, -14.79], [-5.741, 1.1, -14.791], [-1.904, 1.1, -14.79], [-1.897, 3.322, -13.107], [-5.745, 3.32, -13.105], [-3.82, -0.011, -13.099], [-3.822, 2.212, -11.528], [-1.899, 5.542, -11.527], [-5.747, -1.12, -11.528], [-1.899, 3.322, -10.564], [-5.745, 3.322, -10.564], [-3.823, -0.009, -10.562], [-5.772, 3.335, -8.238], [-3.849, 0.004, -8.237], [-1.926, 3.335, -8.238], [-1.921, 1.111, -7.465], [-5.768, 1.112, -7.465], [-3.844, 4.442, -7.465], [-1.923, 1.11, -5.104], [-3.846, -2.221, -5.104], [0.0, 4.442, -5.104], [0.0, 2.221, -4.318], [-1.923, -1.11, -4.318], [-3.846, 2.221, -4.318], [0.0, 2.221, -1.963], [-1.923, -1.11, -1.963], [-3.846, 2.221, -1.963], [-3.846, 0.0, -1.178], [0.0, 6.662, -1.178], [-1.923, 3.331, -1.178], [-3.846, 0.0, 1.178], [0.0, 6.662, 1.178], [-1.923, 3.331, 1.178], [-1.923, 1.11, 1.963], [-3.846, -2.221, 1.963], [0.0, 4.442, 1.963], [-1.923, 1.11, 4.318], [-3.846, -2.221, 4.318], [0.0, 4.442, 4.318], [0.0, 2.221, 5.104], [-1.923, -1.11, 5.104], [-3.846, 2.221, 5.104], [-1.955, -1.095, 7.437], [-5.794, -1.096, 7.472], [-3.873, 2.231, 7.472], [-1.946, 3.339, 8.272], [-5.79, -3.319, 8.27], [-3.887, 0.022, 8.3], [-3.878, 2.137, 10.38], [-5.713, -1.032, 10.381], [-1.929, 3.977, 10.517], [-0.555, -0.309, 10.518], [-3.065, -0.448, 10.484], [-5.744, 1.1, 11.82], [-3.91, -2.278, 11.752], [-1.902, 1.198, 11.755], [-1.94, 3.315, 13.035], [0.01, 0.026, 13.037], [-3.845, 0.002, 12.969], [-5.753, -1.097, 14.776], [-3.846, 2.204, 14.776], [-1.926, -1.106, 14.748], [-3.834, -0.004, 16.461], [-5.772, -3.335, 16.45], [-1.919, 3.339, 16.452], [-3.85, -2.214, 18.122], [-5.77, 1.115, 18.122], [-1.927, 1.113, 18.122], [-3.852, 0.006, 19.797], [-5.773, -3.321, 19.785], [-1.931, 3.333, 19.782], [-1.915, -1.114, 21.419], [-3.845, 2.229, 21.421], [-5.775, -1.11, 21.421], [-3.853, 0.007, 23.045], [-5.78, -3.322, 23.06], [-1.934, 3.34, 23.063]]}}, {"contact_face": "(0001)", "contact_strains_percent": [-5.2, -5.2], "area_angstrom2": 89.7, "formula": "Sb28Si107Ti39", "electron_barrier_eV": 0.26, "hole_barrier_eV": 0.86, "interface_energy_J_per_m2": 0.8, "depth_of_the_deepest_atom_whose_bonding_differs_from_the_bulks_angstrom": 3.9, "k_mesh": [4, 4, 1], "largest_force_eV_per_angstrom": 0.087, "relaxation_settled": true, "thickest_mixed_layer_angstrom": 1.9, "contact_atoms": 67, "contact_atoms_over_3.6_angstrom_from_the_semiconductors": 38, "structure_from_the_learned_potential": {"lattice_angstrom": [[-1.923, 9.993, 0.0], [-7.693, -6.662, 0.0], [-2.818, -3.422, 38.589]], "species": ["Sb", "Sb", "Sb", "Sb", "Sb", "Sb", "Sb", "Ti", "Ti", "Ti", "Ti", "Ti", "Ti", "Ti", "Si", "Si", "Si", "Si", "Si", "Si", "Si", "Si", "Si", "Si", "Si", "Ti", "Si", "Ti", "Si", "Si", "Si", "Si", "Si", "Si", "Si", "Si", "Si", "Si", "Si", "Si", "Si", "Si", "Si", "Si", "Si", "Si", "Si", "Si", "Si", "Si", "Si", "Si", "Si", "Si", "Si", "Si", "Si", "Si", "Si", "Si", "Si", "Si", "Si", "Si", "Si", "Si", "Si", "Si", "Si", "Si", "Si", "Si", "Si", "Si", "Si", "Si", "Si", "Si", "Si", "Si", "Si", "Si", "Si", "Si", "Si", "Si", "Si", "Si", "Si", "Si", "Si", "Si", "Si", "Si", "Si", "Si", "Si", "Si", "Si", "Si", "Si", "Si", "Si", "Si", "Si", "Si", "Si", "Si", "Si", "Si", "Si", "Si", "Ti", "Si", "Ti", "Si", "Si", "Si", "Si", "Si", "Si", "Si", "Si", "Si", "Si", "Ti", "Ti", "Ti", "Ti", "Ti", "Ti", "Ti", "Sb", "Sb", "Sb", "Sb", "Sb", "Sb", "Sb", "Ti", "Ti", "Ti", "Ti", "Ti", "Ti", "Ti", "Sb", "Sb", "Sb", "Sb", "Sb", "Sb", "Sb", "Ti", "Ti", "Ti", "Ti", "Ti", "Ti", "Ti", "Sb", "Sb", "Sb", "Sb", "Sb", "Sb", "Sb", "Ti", "Ti", "Ti", "Ti", "Ti", "Ti", "Ti"], "cartesian_positions_angstrom": [[-2.179, -0.607, -14.422], [-8.934, 0.471, -14.478], [-8.336, 4.27, -14.428], [-5.105, 1.678, -14.347], [-5.806, -1.969, -14.257], [-1.715, 3.201, -14.2], [-4.707, 5.698, -14.168], [-6.235, 3.609, -12.796], [-1.851, 9.215, -12.672], [-6.867, 0.252, -12.731], [-2.357, 5.481, -12.546], [-7.18, -3.735, -12.438], [-3.644, -2.019, -12.386], [-2.811, 0.985, -12.301], [-3.774, 3.39, -11.903], [-6.594, 5.821, -11.683], [-7.489, 2.201, -11.221], [-8.0, -1.532, -11.167], [-0.624, 1.124, -10.945], [-1.768, -1.067, -10.838], [-4.059, 6.381, -10.722], [-1.81, 3.228, -10.669], [-4.388, -0.242, -10.58], [-5.779, -2.459, -10.522], [-5.303, 4.267, -10.382], [-1.68, 7.52, -10.15], [-6.734, 0.191, -10.186], [-7.892, 4.36, -10.035], [-0.142, -0.032, -8.561], [-3.839, 6.632, -8.336], [-1.946, 3.301, -8.296], [-3.886, -0.024, -8.268], [-5.77, -3.273, -8.271], [-5.815, 3.397, -8.238], [-7.668, -0.006, -8.068], [-1.951, 1.075, -7.504], [-1.957, 7.82, -7.476], [-3.815, -2.229, -7.459], [-3.843, 4.452, -7.453], [-7.803, 4.433, -7.463], [-5.745, 1.159, -7.425], [-7.729, -2.266, -7.44], [-7.693, -2.221, -5.104], [-1.923, 7.773, -5.104], [-5.77, 1.11, -5.104], [-7.693, 4.442, -5.104], [-1.923, 1.11, -5.104], [-3.846, 4.442, -5.104], [-3.846, -2.221, -5.104], [-5.77, -1.11, -4.318], [-7.693, 2.221, -4.318], [-3.846, 2.221, -4.318], [-5.77, 5.552, -4.318], [-7.693, -4.442, -4.318], [-1.923, 5.552, -4.318], [-1.923, -1.11, -4.318], [-5.77, -1.11, -1.963], [-7.693, 2.221, -1.963], [-3.846, 2.221, -1.963], [-5.77, 5.552, -1.963], [-7.693, -4.442, -1.963], [-1.923, 5.552, -1.963], [-1.923, -1.11, -1.963], [-3.846, 0.0, -1.178], [-5.77, 3.331, -1.178], [-1.923, 3.331, -1.178], [-3.846, 6.662, -1.178], [-5.77, -3.331, -1.178], [-7.693, 0.0, -1.178], [-1.923, 9.993, -1.178], [-3.846, 0.0, 1.178], [-5.77, 3.331, 1.178], [-1.923, 3.331, 1.178], [-3.846, 6.662, 1.178], [-5.77, -3.331, 1.178], [-7.693, 0.0, 1.178], [-1.923, 9.993, 1.178], [-1.923, 1.11, 1.963], [-3.846, 4.442, 1.963], [-7.693, -2.221, 1.963], [-1.923, 7.773, 1.963], [-3.846, -2.221, 1.963], [-5.77, 1.11, 1.963], [-7.693, 4.442, 1.963], [-1.923, 1.11, 4.318], [-3.846, 4.442, 4.318], [-7.693, -2.221, 4.318], [-1.923, 7.773, 4.318], [-3.846, -2.221, 4.318], [-5.77, 1.11, 4.318], [-7.693, 4.442, 4.318], [-7.693, -4.442, 5.104], [-1.923, 5.552, 5.104], [-5.77, -1.11, 5.104], [-7.693, 2.221, 5.104], [-1.923, -1.11, 5.104], [-3.846, 2.221, 5.104], [-5.77, 5.552, 5.104], [-7.606, -4.524, 7.451], [-1.865, 5.671, 7.463], [-7.679, 2.208, 7.456], [-5.759, -1.152, 7.45], [-5.744, 5.562, 7.458], [-1.956, -1.082, 7.464], [-3.901, 2.213, 7.467], [-1.887, 3.316, 8.064], [-5.82, 3.384, 8.28], [-1.933, 9.894, 8.3], [-3.902, -0.004, 8.298], [-5.704, -3.348, 8.333], [-3.886, 6.746, 8.387], [-7.547, 0.034, 8.392], [-2.315, 5.147, 9.924], [-2.58, 2.403, 10.151], [-7.712, -3.962, 10.015], [-3.712, -2.198, 10.456], [-1.938, 9.427, 10.629], [-6.267, 3.635, 10.603], [-6.723, 0.351, 10.659], [-4.165, 0.177, 10.671], [-5.233, -4.004, 10.724], [-3.294, 7.314, 10.769], [-7.886, -1.659, 11.063], [-4.0, 3.761, 11.272], [-1.182, 1.186, 11.674], [-4.889, 5.862, 12.278], [-8.221, 4.267, 12.268], [-5.749, -1.901, 12.279], [-8.857, 0.475, 12.273], [-2.414, -0.872, 12.337], [-5.422, 1.844, 12.347], [-1.71, 3.547, 12.527], [-3.145, 1.507, 14.015], [-2.015, 9.186, 14.068], [-7.142, -3.648, 14.098], [-6.147, 3.978, 14.109], [-6.703, 0.119, 14.132], [-2.65, 5.532, 14.133], [-3.747, -2.282, 14.241], [-2.284, -0.471, 15.774], [-8.362, 4.27, 15.782], [-1.767, 3.318, 15.663], [-4.791, 5.659, 15.853], [-5.905, -1.914, 15.892], [-8.895, 0.497, 15.825], [-5.318, 1.919, 15.775], [-4.482, -0.141, 17.486], [-0.937, 1.307, 17.461], [-3.916, 3.62, 17.498], [-5.053, -4.016, 17.536], [-8.148, -1.62, 17.48], [-3.42, 7.45, 17.51], [-7.517, 2.228, 17.486], [-2.26, -0.43, 19.159], [-8.399, 4.255, 19.192], [-1.76, 3.317, 19.241], [-4.747, 5.672, 19.256], [-5.922, -1.904, 19.119], [-8.898, 0.475, 19.159], [-5.334, 1.896, 19.167], [-3.687, -2.145, 20.803], [-2.041, 9.167, 20.905], [-3.174, 1.573, 20.888], [-6.193, 3.898, 20.881], [-7.232, -3.662, 20.888], [-2.508, 5.413, 20.919], [-6.708, 0.129, 20.857], [-2.341, -0.416, 22.592], [-8.383, 4.239, 22.597], [-1.757, 3.273, 22.576], [-4.825, 5.775, 22.411], [-5.806, -1.894, 22.564], [-8.795, 0.506, 22.688], [-5.389, 1.789, 22.616]]}, "structure_relaxed_in_r2scan": {"lattice_angstrom": [[-1.923, 9.993, 0.0], [-7.693, -6.662, 0.0], [-2.81, -3.427, 38.407]], "species": ["Sb", "Sb", "Sb", "Sb", "Sb", "Sb", "Sb", "Ti", "Ti", "Ti", "Ti", "Ti", "Ti", "Ti", "Si", "Si", "Si", "Si", "Si", "Si", "Si", "Si", "Si", "Si", "Si", "Ti", "Si", "Ti", "Si", "Si", "Si", "Si", "Si", "Si", "Si", "Si", "Si", "Si", "Si", "Si", "Si", "Si", "Si", "Si", "Si", "Si", "Si", "Si", "Si", "Si", "Si", "Si", "Si", "Si", "Si", "Si", "Si", "Si", "Si", "Si", "Si", "Si", "Si", "Si", "Si", "Si", "Si", "Si", "Si", "Si", "Si", "Si", "Si", "Si", "Si", "Si", "Si", "Si", "Si", "Si", "Si", "Si", "Si", "Si", "Si", "Si", "Si", "Si", "Si", "Si", "Si", "Si", "Si", "Si", "Si", "Si", "Si", "Si", "Si", "Si", "Si", "Si", "Si", "Si", "Si", "Si", "Si", "Si", "Si", "Si", "Si", "Si", "Ti", "Si", "Ti", "Si", "Si", "Si", "Si", "Si", "Si", "Si", "Si", "Si", "Si", "Ti", "Ti", "Ti", "Ti", "Ti", "Ti", "Ti", "Sb", "Sb", "Sb", "Sb", "Sb", "Sb", "Sb", "Ti", "Ti", "Ti", "Ti", "Ti", "Ti", "Ti", "Sb", "Sb", "Sb", "Sb", "Sb", "Sb", "Sb", "Ti", "Ti", "Ti", "Ti", "Ti", "Ti", "Ti", "Sb", "Sb", "Sb", "Sb", "Sb", "Sb", "Sb", "Ti", "Ti", "Ti", "Ti", "Ti", "Ti", "Ti"], "cartesian_positions_angstrom": [[-2.215, -0.58, -14.379], [-8.924, 0.466, -14.455], [-8.33, 4.268, -14.443], [-5.097, 1.717, -14.33], [-5.819, -1.967, -14.224], [-1.725, 3.204, -14.167], [-4.713, 5.685, -14.129], [-6.298, 3.596, -12.789], [-1.855, 9.225, -12.662], [-6.842, 0.302, -12.721], [-2.342, 5.5, -12.519], [-7.189, -3.8, -12.45], [-3.606, -2.041, -12.396], [-2.782, 1.059, -12.272], [-3.78, 3.42, -11.896], [-6.583, 5.815, -11.728], [-7.506, 2.197, -11.2], [-7.916, -1.563, -11.227], [-0.615, 1.117, -10.901], [-1.818, -1.023, -10.845], [-4.057, 6.393, -10.743], [-1.779, 3.238, -10.709], [-4.404, -0.195, -10.625], [-5.756, -2.522, -10.52], [-5.34, 4.253, -10.384], [-1.726, 7.616, -10.102], [-6.759, 0.172, -10.188], [-7.892, 4.382, -10.024], [-0.132, -0.035, -8.544], [-3.855, 6.631, -8.349], [-1.943, 3.301, -8.324], [-3.898, -0.022, -8.293], [-5.775, -3.294, -8.266], [-5.827, 3.379, -8.232], [-7.671, -0.002, -8.054], [-1.947, 1.069, -7.51], [-1.96, 7.824, -7.459], [-3.824, -2.23, -7.464], [-3.845, 4.448, -7.462], [-7.812, 4.407, -7.443], [-5.748, 1.147, -7.422], [-7.725, -2.266, -7.443], [-7.693, -2.221, -5.104], [-1.923, 7.773, -5.104], [-5.77, 1.11, -5.104], [-7.693, 4.442, -5.104], [-1.923, 1.11, -5.104], [-3.846, 4.442, -5.104], [-3.846, -2.221, -5.104], [-5.77, -1.11, -4.318], [-7.693, 2.221, -4.318], [-3.846, 2.221, -4.318], [-5.77, 5.552, -4.318], [-7.693, -4.442, -4.318], [-1.923, 5.552, -4.318], [-1.923, -1.11, -4.318], [-5.77, -1.11, -1.963], [-7.693, 2.221, -1.963], [-3.846, 2.221, -1.963], [-5.77, 5.552, -1.963], [-7.693, -4.442, -1.963], [-1.923, 5.552, -1.963], [-1.923, -1.11, -1.963], [-3.846, 0.0, -1.178], [-5.77, 3.331, -1.178], [-1.923, 3.331, -1.178], [-3.846, 6.662, -1.178], [-5.77, -3.331, -1.178], [-7.693, 0.0, -1.178], [-1.923, 9.993, -1.178], [-3.846, 0.0, 1.178], [-5.77, 3.331, 1.178], [-1.923, 3.331, 1.178], [-3.846, 6.662, 1.178], [-5.77, -3.331, 1.178], [-7.693, 0.0, 1.178], [-1.923, 9.993, 1.178], [-1.923, 1.11, 1.963], [-3.846, 4.442, 1.963], [-7.693, -2.221, 1.963], [-1.923, 7.773, 1.963], [-3.846, -2.221, 1.963], [-5.77, 1.11, 1.963], [-7.693, 4.442, 1.963], [-1.923, 1.11, 4.318], [-3.846, 4.442, 4.318], [-7.693, -2.221, 4.318], [-1.923, 7.773, 4.318], [-3.846, -2.221, 4.318], [-5.77, 1.11, 4.318], [-7.693, 4.442, 4.318], [-7.693, -4.442, 5.104], [-1.923, 5.552, 5.104], [-5.77, -1.11, 5.104], [-7.693, 2.221, 5.104], [-1.923, -1.11, 5.104], [-3.846, 2.221, 5.104], [-5.77, 5.552, 5.104], [-7.598, -4.522, 7.45], [-1.885, 5.693, 7.457], [-7.682, 2.218, 7.45], [-5.761, -1.144, 7.456], [-5.749, 5.564, 7.463], [-1.951, -1.068, 7.468], [-3.885, 2.236, 7.469], [-1.878, 3.337, 8.1], [-5.82, 3.386, 8.296], [-1.926, 9.895, 8.34], [-3.902, 0.021, 8.294], [-5.696, -3.347, 8.335], [-3.906, 6.775, 8.413], [-7.537, 0.049, 8.408], [-2.305, 5.164, 9.914], [-2.594, 2.37, 10.169], [-7.7, -3.902, 10.015], [-3.702, -2.238, 10.496], [-1.894, 9.36, 10.678], [-6.306, 3.583, 10.635], [-6.756, 0.431, 10.669], [-4.192, 0.119, 10.671], [-5.222, -3.988, 10.729], [-3.314, 7.284, 10.809], [-7.869, -1.626, 11.064], [-4.006, 3.774, 11.218], [-1.146, 1.16, 11.664], [-4.874, 5.829, 12.338], [-8.225, 4.32, 12.306], [-5.772, -1.965, 12.344], [-8.896, 0.444, 12.319], [-2.412, -0.85, 12.362], [-5.368, 1.855, 12.376], [-1.676, 3.538, 12.5], [-3.099, 1.52, 14.02], [-2.006, 9.205, 14.056], [-7.174, -3.655, 14.129], [-6.135, 3.956, 14.107], [-6.693, 0.117, 14.103], [-2.622, 5.484, 14.144], [-3.724, -2.278, 14.24], [-2.264, -0.47, 15.79], [-8.344, 4.25, 15.794], [-1.77, 3.296, 15.718], [-4.786, 5.655, 15.848], [-5.894, -1.902, 15.875], [-8.884, 0.508, 15.809], [-5.318, 1.897, 15.783], [-4.474, -0.16, 17.46], [-0.914, 1.299, 17.436], [-3.92, 3.62, 17.449], [-5.043, -4.006, 17.499], [-8.129, -1.6, 17.431], [-3.412, 7.443, 17.463], [-7.513, 2.214, 17.455], [-2.241, -0.427, 19.087], [-8.378, 4.247, 19.123], [-1.747, 3.331, 19.134], [-4.729, 5.655, 19.156], [-5.924, -1.917, 19.059], [-8.91, 0.463, 19.103], [-5.321, 1.902, 19.087], [-3.663, -2.167, 20.67], [-2.039, 9.158, 20.8], [-3.16, 1.6, 20.77], [-6.17, 3.905, 20.774], [-7.232, -3.66, 20.776], [-2.524, 5.394, 20.839], [-6.693, 0.133, 20.72], [-2.349, -0.399, 22.432], [-8.383, 4.239, 22.446], [-1.73, 3.263, 22.44], [-4.849, 5.777, 22.31], [-5.789, -1.877, 22.389], [-8.761, 0.489, 22.509], [-5.374, 1.773, 22.467]]}}], "notes_on_the_results": {"notes": ["at electron barriers under 0.11 eV the Fermi level is inside r²SCAN's own conduction band, whose electrons may hold the barrier up", "in 1 of its 2 cells the two crystals have mixed, so the interface isn't abrupt: the barrier there is that of the mixed layer found, and not of the contact's own crystal and face, and the interface energy includes the heat of that reaction, as far as this thin cell and short search let it go", "the search could add or remove atoms at the chemical potentials given, as if from a reservoir, and the interface energy includes what that gained; had the two crystals been their only source, with pure elements left over, the same cells would give 1.25 J/m², or less if those elements reacted in turn"]}, "run_times": ["structure search with the learned potential PET-MAD, 2 runs (77 to 174 atoms): 544 to 1,327 s each on 16 vCPUs (AMD EPYC).", "r²SCAN relaxation in our DFT code, 2 runs (77 to 174 atoms): 96 to 281 s each on 16 vCPUs (Intel Xeon).", "r²SCAN single point in our DFT code (77 atoms): 466 s on 16 vCPUs (AMD EPYC).", "r²SCAN single point in our DFT code (174 atoms): 214 s on 16 vCPUs (AMD EPYC)."]}